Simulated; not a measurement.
{"formula": "CuMnSn2Se5", "space_group": "Cmc2_1", "property": "magnetic ground state among collinear orders", "method": {"name": "r²SCAN", "program": "dft", "known_error": "On metals of V to Ni other than oxides and halides in our tests, it told rightly whether a magnet has a net moment or is an antiferromagnet in 82 of 96, made strong magnets' net moments 14% too large on average, and gave moments to 13 of 22 that have no magnetic order. Its competing phases and elements may have used any of our builds. Put on one zero, their energies agreed within 0.13 meV per atom in nine of ten, but about one magnetic run in fifty ended in another state."}, "notes": ["The moments are spins alone, and a site's is that within a sphere whose radius is about 0.4 of its atom's shortest bond.", "A label such as Se2 counts that element's sites, in the structure's order.", "The values with spin–orbit coupling rest on a further run, with no atom moved and the spins started along c. All the others leave it out.", "The polarisation is averaged over about 0.1 eV.", "Moments that are too large can reverse the polarisation's sign, as they do in iron.", "In our tests r²SCAN made most magnetic metals' net moments too large, a few by over half. A weak moment can be several times too large, and even a large one may not be real.", "Without a U, r²SCAN can turn an insulating sulfide or selenide with moments into a metal, as r²SCAN did GaV₄S₈ in our tests, though most such metals had no gap in HSE06 either."], "caution": "Some of these results are doubtful; see the notes after them.", "values": {"magnetic_order": "ferromagnetic", "kind_of_order_is_decided_in_this_method": true, "net_moment_μB_per_formula_unit": 3.08, "magnetisation_T": 0.17, "site_moments_μB": {"Cu": -0.11, "Mn": 3.71, "Se2": -0.05, "Se3": -0.17, "Se4": -0.16, "Se5": -0.06}, "spin_polarisation_at_fermi_level_percent": 54, "with_spin_orbit": {"sizes_of_spin_moments_μB": {"Mn": 3.71, "Se": {"from": 0.03, "to": 0.17}}, "net_spin_moment_μB_per_formula_unit": 3.09}, "without_it_on_the_same_k_points": {"sizes_of_spin_moments_μB": {"Mn": 3.71, "Se": {"from": 0.03, "to": 0.18}}, "net_spin_moment_μB_per_formula_unit": 3.08}, "list_of_orders": [{"order": "parallel spins", "energy_meV_per_magnetic_atom": 0}, {"order": "spins opposed in none of the Mn–Mn pairs at 3.80 Å, half at 6.79 Å and none at 8.77 Å", "energy_meV_per_magnetic_atom": 15.8}, {"order": "spins opposed in none of the Mn–Mn pairs at 3.80 Å, all at 6.79 Å and none at 8.77 Å", "energy_meV_per_magnetic_atom": 20}, {"order": "spins opposed in none of the Mn–Mn pairs at 3.80 Å, none at 6.79 Å and all at 8.77 Å", "energy_meV_per_magnetic_atom": 46}, {"order": "spins opposed in all of the Mn–Mn pairs at 3.80 Å, half at 6.79 Å and half at 8.77 Å", "energy_meV_per_magnetic_atom": 65}]}, "structure": {"cell": {"a": 3.804, "b": 17.121, "c": 12.949}, "sites": [["Cu", "4a", 0, 0.082, 0], ["Mn", "4a", 0, 0.2722, 0.4211], ["Sn", "4a", 0, 0.3946, 0.1815], ["Sn", "4a", 0, 0.4081, 0.8156], ["Se", "4a", 0, 0.021, 0.1657], ["Se", "4a", 0, 0.1257, 0.4562], ["Se", "4a", 0, 0.2154, 0.047], ["Se", "4a", 0, 0.2416, 0.7856], ["Se", "4a", 0, 0.4363, 0.3903]], "relaxed_in": "r²SCAN", "starting_structure": "a calculated one from the Alexandria database"}, "ground_state": {"method": "r²SCAN", "program": "dft", "energy_above_hull_meV_per_atom": 125}, "notes_on_the_results": {"notes": ["By their coarse meshes of k-points, the list's energies can be several meV off.", "This is the lowest state found from seven collinear starts. The list's distances and energies, per Mn, are from rougher runs with fewer k-points, on the structure relaxed from parallel spins. With the two compared states relaxed and with the full k-points, the best other state lies 7.5 meV per Mn higher. The list leaves out further states, from +61 up.", "By our own fit to the orders' energies, the couplings compete. So a non-collinear order, which this search leaves out, may be lower.", "The best other state, which lay at +15.8 meV per Mn in the rougher runs, has relaxed into a structure that differs from the ground state's by a strain of up to 0.9% and shifts of up to 0.12 Å. A start with parallel spins that is relaxed from there reaches no clearly lower form."]}}